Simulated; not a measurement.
{"formula": "Zn3WN4", "space_group": "Pmn2_1", "property": "relaxed structure and formation energy", "method": {"name": "r²SCAN", "program": "dft", "known_error": "On compounds other than oxides and halides in our tests, it missed measured formation enthalpies by 0.06 eV per atom and volumes by 1.6% on average. Its competing phases and elements may have used any of our builds. Put on one zero, their energies agreed within 0.13 meV per atom in nine of ten, but about one magnetic run in fifty ended in another state."}, "notes": ["A learned potential took the relaxation's first steps, and DFT finished it. No distortion of lower symmetry was looked for, except any that an order of spins or orbitals brings, so the crystal may be unstable against one.", "The values with spin–orbit coupling rest on a further run, with no atom moved. All the others leave it out.", "The hull is built from a list of measured and predicted phases of these elements, in the same method. Most of those were relaxed by a learned potential and then loosely by DFT, which in a few left the potential's cell as it was.", "In our tests the cohesive energies of 22 transition metals missed by 0.4 eV per atom on average, and a compound carries its elements' errors in proportion.", "A label such as Zn1 counts that element's sites, in the structure's order.", "The formation energy is relative to hcp Zn, bcc W and N₂ molecules.", "Our list of phases has no other structure of this formula, so none was compared.", "The relaxed crystal is itself among the listed phases, one from the Materials Project.", "The gap in r²SCAN is typically 20 to 30% too narrow, by our tests."], "structure": {"cell": {"a": 6.514, "b": 5.634, "c": 5.309}, "sites": [["Zn", "2a", 0, 0.1676, 0], ["Zn", "4b", 0.2487, 0.3324, 0.4993], ["W", "2a", 0, 0.83, 0.5], ["N", "2a", 0, 0.1433, 0.6163], ["N", "2a", 0, 0.8292, 0.1498], ["N", "4b", 0.2366, 0.6735, 0.6159]], "relaxed_in": "r²SCAN", "before_relaxation": {"source": "a calculated one from the Materials Project", "space_group": "Pmn2_1", "cell": {"a": 6.523, "b": 5.643, "c": 5.322}, "sites": [["Zn", "2a", 0, 0.1668, 0], ["Zn", "4b", 0.2486, 0.3325, 0.499], ["W", "2a", 0, 0.8298, 0.5004], ["N", "2a", 0, 0.1435, 0.617], ["N", "2a", 0, 0.8289, 0.15], ["N", "4b", 0.2371, 0.6732, 0.6165]]}}, "values": {"formation_energy_eV_per_atom": -0.42, "energy_above_hull_meV_per_atom": 0, "cohesive_energy_eV_per_atom": 4.36, "band_gap_eV": 2.99, "gap_is_direct": false, "least_direct_gap_eV": 3.19, "density_g_per_cm3": 7.43, "volume_Å3_per_atom": 12.18, "magnetic_order": "none", "formation_energy_with_spin_orbit_eV_per_atom": -0.413, "band_gap_with_spin_orbit_eV": 2.99, "least_direct_gap_with_spin_orbit_eV": 3.19, "dimensions_of_bonding": 3, "is_polar": true, "nearest_neighbours_Å": {"W–N": 1.86, "Zn–N": 2.02}, "neighbours": {"Zn1": "4 N (2 at 2.03, 1 at 2.04 and 1 at 2.07 Å) [ZnN₄ tetrahedron, angles 107 to 115°]", "Zn2": "4 N (1 at 2.02 and 3 at 2.04 Å) [ZnN₄ tetrahedron]", "W": "4 N (1 at 1.86, 1 at 1.87 and 2 at 1.88 Å) [WN₄ tetrahedron]", "N1": "1 W at 1.87 Å and 3 Zn at 2.04 Å", "N2": "1 W at 1.86 Å and 3 Zn (2 at 2.04 and 1 at 2.07 Å)", "N3": "1 W at 1.88 Å and 3 Zn (1 at 2.02, 1 at 2.03 and 1 at 2.04 Å)"}, "shortest_distances_of_other_pairs_Å": {"Zn–W": 3.24, "Zn–Zn": 3.24}, "lowest_mixture_of_other_formulas": [{"formula": "ZnWN2", "space_group": "P6_3mc", "share_of_atoms": 0.5, "formation_energy_eV_per_atom": -0.437, "structure_is_by_analogy": true}, {"formula": "Zn3N2", "space_group": "Ia-3", "share_of_atoms": 0.417, "formation_energy_eV_per_atom": -0.029, "structure_is_from": "the Materials Project"}, {"formula": "N2", "space_group": "Pa-3", "share_of_atoms": 0.083, "formation_energy_eV_per_atom": -0.016, "structure_is_from": "the Materials Project"}], "energy_above_that_mixture_meV_per_atom": -188}, "measured": ["Measured: band gap 4.0 eV (powder, diffuse reflectance)."], "notes_on_the_results": {"notes": ["Through its 4 N, each Zn shares corners with 8 Zn (Zn–N–Zn 105 to 107°) and 4 W. Through its 4 N, W shares corners with 12 Zn.", "No moments survive from a start with parallel spins.", "The band gap is indirect, from the zone-boundary point k = (0, 0.5, 0) to Γ. The least direct gap lies at Γ. Here k is in the reciprocal axes of the conventional cell."]}, "run_times": {"relaxation_and_ground_state": ["r²SCAN single point, 3 runs (16 atoms): from 7 s (36 k-points) to 29 s (200 k-points) on 4 vCPUs, summing to 54 s.", "r²SCAN relaxation (16 atoms, 48 k-points, 5 steps): 15 s on 4 vCPUs (Intel Xeon 6975P-C).", "r²SCAN single point with band energies, 2 runs (16 atoms, 48 k-points): 8 s (bands at 8 k-points) and 27 s (bands at 64 k-points) on 4 vCPUs (Intel Xeon 6975P-C).", "r²SCAN+SOC single point with band energies (16 atoms, 36 k-points, bands at 12 k-points): 38 s on 4 vCPUs (Intel Xeon 6975P-C).", "Together these used 9.5 vCPU-minutes."]}}